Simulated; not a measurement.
{"formula": "LaAg3Zn2", "space_group": "Cmcm", "property": "relaxed structure and formation energy", "method": {"name": "r²SCAN", "program": "dft", "known_error": "On alloys and other crystals with few anions or none in our tests, it missed measured formation enthalpies by 0.05 eV per atom and volumes by 1.5% on average. Its competing phases and elements may have used any of our builds. Put on one zero, their energies agreed within 0.13 meV per atom in nine of ten, but about one magnetic run in fifty ended in another state."}, "notes": ["A learned potential took the relaxation's first steps, and DFT finished it. No distortion of lower symmetry was looked for, except any that an order of spins or orbitals brings, so the crystal may be unstable against one.", "The hull is built from a list of measured and predicted phases of these elements, in the same method. Most of those were relaxed by a learned potential and then loosely by DFT, which in a few left the potential's cell as it was.", "In our tests the cohesive energies of 22 transition metals missed by 0.4 eV per atom on average, and a compound carries its elements' errors in proportion.", "The states at the Fermi level are averaged over about 0.1 eV.", "A label such as Ag1 counts that element's sites, in the structure's order.", "The formation energy is relative to double hcp La, fcc Ag and hcp Zn.", "Our list of phases has no other structure of this formula, so none was compared."], "structure": {"cell": {"a": 10.154, "b": 8.939, "c": 5.331}, "sites": [["La", "4c", 0, 0.1777, 0.25], ["Ag", "4c", 0, 0.5472, 0.25], ["Ag", "8g", 0.1807, 0.7741, 0.25], ["Zn", "8e", 0.2726, 0, 0]], "relaxed_in": "r²SCAN", "before_relaxation": {"source": "a calculated one from the Alexandria database", "space_group": "Cmcm", "cell": {"a": 10.128, "b": 9.119, "c": 5.388}, "sites": [["La", "4c", 0, 0.178, 0.25], ["Ag", "4c", 0, 0.5454, 0.25], ["Ag", "8g", 0.18, 0.7734, 0.25], ["Zn", "8e", 0.2693, 0, 0]]}}, "values": {"formation_energy_eV_per_atom": -0.226, "energy_above_hull_meV_per_atom": 37, "cohesive_energy_eV_per_atom": 2.81, "band_gap_eV": 0.0, "states_at_fermi_level_per_eV_per_atom": 0.37, "unenhanced_sommerfeld_coefficient_mJ_per_K2_per_mol_of_atoms": 0.87, "density_g_per_cm3": 8.14, "volume_Å3_per_atom": 20.16, "magnetic_order": "none", "dimensions_of_bonding": 3, "is_polar": false, "nearest_neighbours_Å": {"Ag–Zn": 2.59, "La–Ag": 3.26}, "neighbours": {"La": "11 Ag at 3.26 to 4.05 Å, 4 Zn at 3.46 Å and 2 La at 4.15 Å [4 more Zn at 3.92 Å]", "Ag1": "4 Zn at 2.70 Å, 4 Ag (2 at 2.74 and 2 at 2.80 Å) and 3 La (1 at 3.30 and 2 at 3.63 Å)", "Ag2": "4 Zn (2 at 2.59 and 2 at 2.83 Å), 3 Ag (1 at 2.74 and 2 at 3.04 Å) and 4 La (2 at 3.26, 1 at 3.35 and 1 at 4.05 Å) [1 more Ag at 3.67 Å]", "Zn": "6 Ag (2 at 2.59, 2 at 2.70 and 2 at 2.83 Å), 2 Zn at 2.67 Å and 2 La at 3.46 Å"}, "lowest_mixture_of_other_formulas": [{"formula": "La14Ag51", "space_group": "P-6", "share_of_atoms": 0.564, "formation_energy_eV_per_atom": -0.253, "structure_is_from": "the Materials Project"}, {"formula": "La2Ag2Zn15", "space_group": "R-3m", "share_of_atoms": 0.413, "formation_energy_eV_per_atom": -0.282, "structure_is_from": "Alexandria"}, {"formula": "LaAg8Zn4", "space_group": "I4/mmm", "share_of_atoms": 0.023, "formation_energy_eV_per_atom": -0.158, "structure_is_from": "OQMD"}], "energy_above_that_mixture_meV_per_atom": 37}, "notes_on_the_results": {"notes": ["No lower state came from starting with parallel or opposed spins."]}, "run_times": {"relaxation_and_ground_state": ["The learned potential PET-MAD, first guess at the structure, which DFT may not use (12 atoms): 10 s on 4 vCPUs (AMD EPYC).", "r²SCAN single point, 7 runs (12 atoms): from 14 s (128 k-points, light settings) to 92 s (360 k-points) on 4 vCPUs (Intel Xeon), summing to 5.6 min.", "r²SCAN single point, 4 runs (24 atoms, spin-polarised, light settings): from 18 s to 35 s (both of those: 64 k-points) on 16 vCPUs, summing to 1.8 min.", "r²SCAN relaxation, 2 runs (12 atoms): 10 s (180 k-points, 5 steps) and 18 s (360 k-points, 4 steps) on 16 vCPUs.", "r²SCAN single point with band energies (12 atoms, 200 k-points, bands at 171 k-points): 13 s on 16 vCPUs (AMD EPYC).", "Together these used 63 vCPU-minutes."]}}